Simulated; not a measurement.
{"formula": "MgAg4Zn3", "space_group": "Pmm2", "property": "orbital make-up of the electronic states", "method": {"name": "r²SCAN, with Löwdin's projections of the states", "program": "our DFT code", "known_error": "In our tests on 61 crystals, our DFT code and VASP agreed within 0.05 eV on a centre and 1 point on a share nine times in ten, but another choice of orbitals often changes a share by 10 to 60% of itself, and typically moves a centre by 0.1 eV, or by 0.3 for an early metal's d and 0.7 for a metal's p."}, "notes": ["Our DFT code projects the states on free atoms' orbitals, made orthogonal by Löwdin's method, and our own script averages over energy, so counts and shares are approximate.", "A shell's centre is the mean energy of the middle 80% of its filled states, over all its element's atoms, and its marks are the means around their 10% and 90% points. Its count includes its share of the bonds, so a formally empty shell has one too.", "In our tests against measurement (in arXiv:1505.05245 and arXiv:2007.11150), r²SCAN put the d states of Zn and Cd 1.6 to 3.2 eV too high.", "Energies are from the Fermi level, and states are counted down to −12 eV, or −17 for Zn 3d. A shell may have gaps between its marks, so its centre is a mean and needn't be a level. Weight in a distant band can pull a mark far out, and the centre too.", "Densities of states are of both spins, and are converged to about 5%, except beside narrow peaks and in dips. Those at the Fermi level are averaged over about 0.1 eV, so beside a steep edge they take in its tail."], "caution": "Some of these results are doubtful; see the notes after them.", "values": {"filled_shells": {"Ag 4d": {"electrons_per_atom": 9.9, "centre_eV": -5.23, "lower_mark_eV": -6.4, "upper_mark_eV": -4.2}, "Zn 3d": {"electrons_per_atom": 10.0, "centre_eV": -7.77, "lower_mark_eV": -8.2, "upper_mark_eV": -7.1}}, "states_at_the_fermi_level_per_eV_per_atom": 0.26, "mean_states_per_eV_per_atom_in_ranges_from_the_fermi_level": {"−1.5 to 0 eV": 0.28, "−0.3 to 0 eV": 0.26, "0 to 0.3 eV": 0.25, "0 to 1.5 eV": 0.21}, "shares_at_the_fermi_level_percent": {"Ag 4d": 7, "Zn 3d": 1, "the rest": 92}, "states_at_the_fermi_level_per_eV_per_atom_of_its_element": {"Ag 4d": 0.036, "Zn 3d": 0.004}}, "structure": {"cell": {"a": 2.863, "b": 4.332, "c": 10.481}, "sites": [["Mg", "1a", 0, 0, 0], ["Ag", "1a", 0, 0, 0.2645], ["Ag", "1b", 0, 0.5, 0.5924], ["Ag", "1c", 0.5, 0, 0.753], ["Ag", "1d", 0.5, 0.5, 0.107], ["Zn", "1b", 0, 0.5, 0.8468], ["Zn", "1c", 0.5, 0, 0.4975], ["Zn", "1d", 0.5, 0.5, 0.361]], "relaxed_in": "r²SCAN", "starting_structure": "a calculated one from the Alexandria database"}, "ground_state": {"method": "r²SCAN", "program": "our DFT code", "energy_above_hull_meV_per_atom": 53, "magnetic_order": "none"}, "notes_on_the_results": {"notes": ["Within 1.5 eV of the Fermi level the density of states, per eV and atom and averaged over about 0.1 eV, is highest (0.31) at −1.40 eV. Within 1.5 eV of the Fermi level it is lowest (0.19) at +1.35 eV.", "The rest of the states lies in shells that aren't named, such as most elements' outer s, or in no orbital, as between the atoms. At the Fermi level it is so large that the named shells are a poor description. Most metals' empty p shells aren't projected on, so their neighbours' counts and shares take in part of that weight.", "The remaining notes are on the crystal's structure and ground state.", "Another structure of this formula, one from Alexandria in space group P4/mmm, lies 41 meV per atom below the crystal."]}, "run_times": {"this_property": ["Our DFT code, r²SCAN single point with density of states (8 atoms, 384 k-points, 2,415-point k-mesh for the density of states): 34 s on 16 vCPUs (Intel Xeon)."]}}